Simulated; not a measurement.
{"property": "capture of carriers at a defect's level", "host": "α-Al₂O₃", "formula": "Al2O3", "space_group": "R-3c", "defect": "C on a site of O", "symbol": "C_O", "level": "(+3/+2)", "series": ["Capture at the levels of C_O in α-Al₂O₃", "Capture at the (+3/+2) level of C_O in α-Al₂O₃, alone and with a neighbouring defect", "Capture at the (+3/+2) level of defects on a site of O in α-Al₂O₃", "Capture at the (+3/+2) level of C on an anion's site, in several hosts"], "method": "Every value is calculated by DFT, and not measured, in our plane-wave PAW DFT code. Each is under its method's name: the screened hybrid HSE06; DD-r²SCAN, which is r²SCAN with a share of 1/ε∞ = 0.322 of unscreened exact exchange; the middle-range hybrid HISS; or plain r²SCAN, whose gap is too narrow. The cell has 190 sites, on r²SCAN's lattice, with one mean-value k-point and smooth cutoffs centred on 510 eV (HSE06 and HISS) and 540 eV (DD-r²SCAN and r²SCAN). Each charge's start came from a search of many sites, shapes and spins in r²SCAN and HSE06, on an earlier build. HSE06 relaxed those starts. To find two states that a downhill path joins, one charge's structure is then given the other charge and relaxed. Each method relaxed both states at those spins, and followed each along the line through the minima, with closed shells kept unpolarised. Lower electronic states were searched for at both minima's structures, and not at the other points. The points take a looser SCF tolerance than the default, which moved a test's energy by under 0.2 meV. Where the carrier leaves its orbital on the defect, the difference of the two curves is extended as a straight line. Levels have Kumagai and Oba's correction (Phys. Rev. B 89, 195205), and count from that method's own band edges. The ions beyond the cell are added, as a second vibration that a point charge displaces, to the relaxation energies, Huang–Rhys factors, light, barriers and cross-sections. Cross-sections follow Alkauskas, Yan and Van de Walle (Phys. Rev. B 90, 075202), on each method's anharmonic curves. All take HSE06's electron–phonon coupling with the bands within 26 meV of the edge, uncorrected for the cell's charge, and a point charge's Sommerfeld factor at HSE06's harmonic mean mass. That analysis is by our own code. There is no spin–orbit coupling, dispersion term, vibrational entropy or narrowing of the gap by vibrations.", "lab_check": {"result": "This kind missed most of the marks that were set before it was compared with measurements. Only its levels passed. The figures are HSE06's, mostly for Si, Ge and GaN, and no gate oxide or silicon nitride was checked.", "levels": "Passed in HSE06 and DD-r²SCAN, and missed in the other two. 55 of 57 were found, and missed by 0.13 eV on average (10% of the gap), and by up to 0.67. DD-r²SCAN's missed by 0.13, HISS's by 0.18 and r²SCAN's by 0.28. Differences within a host missed by 0.14 eV, which is 90% of their mean size, though those over 0.2 eV had the right sign in 93% of pairs. The only three in oxides (Ga₂O₃ and ZnO) were all about 0.4 eV too shallow (34 to 71% of their depth). HSE06's gaps of GaN and AlN are 8% too narrow, and the other hybrids' 5 to 16% too wide. Oxides' gaps may be further off.", "relaxation_energies": "Missed. 20 were too large by 0.17 eV on average (53% of the measured mean), as an offset and not a factor, and the other hybrids' were larger still. In GaN about 0.07 eV of that comes from how the measured ones are defined. Changes within a host were good to 28%, and those over 0.1 eV had the right sign in 96% of pairs. Ten phonon energies were 37% too low, largely as they leave out the ions beyond the cell.", "light": "Missed. All 16 energies were too low, by 0.45 eV on average (17%; DD-r²SCAN's missed by 12% and HISS's by 11%) and by up to 1.3 in ZnO, though changes over 0.2 eV within a host all had the right sign. Ten widths in GaN were within 11% on average, but their order was unreliable.", "cross_sections": "Missed badly. 30 of 44 got a value. The 16 that release under three times their relaxation energy were off by a median factor of 10, and by up to 10⁵. The other 14 were off by a median factor of about 6,000, and by up to 10¹⁰ or more, nearly all too low, as were all 7 at attractive centres.", "barriers": "Missed. The cross-sections' own had a value for only 11, which missed by 0.02 eV on average, or as much as their size. Of the 16 classical barriers on the curves, 8 were under 0.1 eV, and the rest were 0.12 to 2.3 eV. So a high barrier or a small cross-section here doesn't show that the real capture is slow."}, "known_error": "A random sample, of 69 levels of 25 defects, was repeated in HSE06 in a cell about twice as large, at one k-point. In gaps over 2 eV the levels moved by 0.3% of the gap on average, the relaxation energies by 1.5% of their mean and the barriers by 5% of theirs. In narrower gaps those were 1.3%, 7% and 27%, the last mostly in a few cases. Cross-sections typically moved under twofold, but at worst by over 10⁵ (in Ge). By the later, fuller set of those repeats, about one in nine distances between the minima, and one in seven Huang–Rhys factors, moved by 10% or more. Searching 26 crossings in all coordinates changed their barriers by about 20% of their mean, and lowered 5 by over 0.1 eV. In a small cell, VASP's HSE06 repeated 172 sums of the two relaxation energies to 0.3% of their mean in the wider gaps, and to 0.5% in the narrower. In one more it ended in another electronic state, and was 55% higher. A barrier that rests on an extended curve is rough. Searching 61 defects again, with three times the random moves, found a lower state at 7 of their 183 stable charges (4%).", "definitions": "Q is the mass-weighted distance along the straight line from the higher charge's minimum (x = 0) to the lower's (x = 1). A charge's relaxation energy is its energy at the other's structure above its own minimum. Its phonon energy is from the cell's curvature along Q about that minimum, and its Huang–Rhys factor counts the phonons in its relaxation. A barrier on the curves is the least classical energy at which the two states meet, with the carrier at its band's edge. Tunnelling or a crossing off the line can make a real activation energy far lower, and a repulsive centre's field adds to it. Marcus's is (released − λ)²/4λ, for the mean relaxation energy λ, where the two are within twofold. A capture is inverted if it releases more than the final charge's relaxation energy. Light's energies are vertical ones, between the level and that band's edge. They're given where they lie in the gap and both charges keep the carrier on the defect, and don't show that it glows. A width is at half height, for a Gaussian. It takes one vibration along the line for all those in the cell, and so is narrower than they would give wherever soft and stiff ones both take part. A cross-section is for direct capture by many phonons alone, into one final structure, and is the coefficient over √(3kT/m), with the density-of-states mass. It leaves out capture through excited or hydrogen-like states, other vibrations, Auger capture and light, so a real one can be far larger. The carrier is taken to be in its band, though many oxides trap holes by themselves. A host's atom between the sites, with an empty site beside it, has sometimes just swung aside by about 1 Å, with its bonds whole. A small v is a vacancy.", "band_gap_eV": {"HSE06": 8.11, "DD-r²SCAN": 10.15, "HISS": 9.45, "r²SCAN": 7.15}, "level_above_valence_band_eV": {"HSE06": 2.33, "DD-r²SCAN": 3.48, "HISS": 3.0, "r²SCAN": 1.54}, "distance_between_the_minima_u½Å": {"HSE06": 1.54, "DD-r²SCAN": 1.59, "HISS": 1.58, "r²SCAN": 1.56}, "longest_move_of_an_atom_Å": {"HSE06": 0.2, "DD-r²SCAN": 0.21, "HISS": 0.2, "r²SCAN": 0.21}, "part_of_each_relaxation_energy_from_ions_beyond_the_cell_eV": 0.39, "states": [{"charge": 3, "net_spin_μB": 1, "structure_in_HSE06": "One C lies between the sites, with 2 O at 1.40 to 1.42 Å and 2 Al at 2.16 to 2.18 Å. A 4-fold site of O is empty, 1.24 Å from the C. Of the host's other atoms, these have drawn apart: Al–O from 1.97 to 2.70 Å.", "relaxation_energy_eV": {"HSE06": 1.71, "DD-r²SCAN": 1.85, "HISS": 1.85, "r²SCAN": 1.65}, "phonon_energy_meV": {"HSE06": 70, "DD-r²SCAN": 71, "HISS": 71, "r²SCAN": 69}, "Huang_Rhys_factor": {"HSE06": 23.0, "DD-r²SCAN": 24.0, "HISS": 24.0, "r²SCAN": 22.0}}, {"charge": 2, "net_spin_μB": 0, "structure_in_HSE06": "One C lies between the sites, with 2 O at 1.51 to 1.56 Å and 3 Al at 2.02 to 2.14 Å. A 4-fold site of O is empty, 1.05 Å from the C. Of the host's other atoms, these have drawn apart: Al–O from 1.97 to 2.65 Å.", "relaxation_energy_eV": {"HSE06": 1.72, "DD-r²SCAN": 1.84, "HISS": 1.83, "r²SCAN": 1.71}, "phonon_energy_meV": {"HSE06": 68, "DD-r²SCAN": 69, "HISS": 69, "r²SCAN": 67}, "Huang_Rhys_factor": {"HSE06": 23.0, "DD-r²SCAN": 25.0, "HISS": 24.0, "r²SCAN": 23.0}}], "electron_capture": {"reaction": "C_O(+3) + e⁻ → C_O(+2)", "centre": "attractive", "energy_released_eV": {"HSE06": 5.79, "DD-r²SCAN": 6.67, "HISS": 6.45, "r²SCAN": 5.61}, "barrier_on_the_curves_eV": {"HSE06": "over 2.5", "DD-r²SCAN": "over 2.5", "HISS": "over 2.5", "r²SCAN": "over 2.5"}, "Marcus's_barrier_eV": {"HSE06": 2.42, "DD-r²SCAN": "over 2.5", "HISS": "over 2.5", "r²SCAN": 2.29}, "emitted_light_eV": {"HSE06": 4.07, "DD-r²SCAN": 4.83, "HISS": 4.62, "r²SCAN": 3.9}, "its_width_at_0_K_eV": {"HSE06": 0.85, "DD-r²SCAN": 0.88, "HISS": 0.88, "r²SCAN": 0.85}, "absorbed_light_that_frees_the_carrier_eV": {"HSE06": 7.5, "DD-r²SCAN": 8.52, "HISS": 8.29}, "doubts_on_the_cross_section": "In HSE06 the capture releases over three times its relaxation energy, where one vibration gives far too little, and other routes usually take over. An attractive centre often captures much faster through its hydrogen-like states.", "direct_multiphonon_cross_section_at_300_K_cm²": {"HSE06": "under 1e-24", "DD-r²SCAN": "under 1e-24", "HISS": "under 1e-24", "r²SCAN": "under 1e-24"}, "in_HSE06": {"coupling_eV_per_u½Å": 0.065, "coupling_taken_at": "C_O(+2)", "Sommerfeld_factor_at_300_K": 30.0}}, "hole_capture": {"reaction": "C_O(+2) + h⁺ → C_O(+3)", "centre": "repulsive", "energy_released_eV": {"HSE06": 2.33, "DD-r²SCAN": 3.48, "HISS": 3.0, "r²SCAN": 1.54}, "barrier_on_the_curves_eV": {"HSE06": 0.06, "r²SCAN": 0.0}, "Marcus's_barrier_eV": {"HSE06": 0.05, "DD-r²SCAN": 0.36, "HISS": 0.18, "r²SCAN": 0.0}, "emitted_light_eV": {"HSE06": 0.62, "DD-r²SCAN": 1.63, "HISS": 1.15}, "its_width_at_0_K_eV": {"DD-r²SCAN": 0.88, "HISS": 0.88}, "absorbed_light_that_frees_the_carrier_eV": {"HSE06": 4.05, "DD-r²SCAN": 5.32, "HISS": 4.83, "r²SCAN": 3.26}, "doubts_on_the_cross_section": "A point charge overstates the repulsion of so heavy or weakly screened a carrier.", "direct_multiphonon_cross_section_at_300_K_cm²": {"HSE06": 1.3e-21, "DD-r²SCAN": 5e-24, "HISS": 1.3e-22, "r²SCAN": 3.9e-21}, "its_range_among_the_hybrids_in_decades": 2.4, "in_HSE06": {"coupling_eV_per_u½Å": 0.012, "coupling_taken_at": "C_O(+3)", "Sommerfeld_factor_at_300_K": 5.9e-06, "coefficient_at_300_K_cm³_per_s": 1.1e-14, "cross_section_cm²": {"150 K": 3.3e-23, "450 K": 8.3e-21}, "its_activation_energy_near_300_K_eV": 0.12}}, "agreement_between_methods": {"the_level_lies": {"in the gap's lower half": "HSE06, DD-r²SCAN, HISS and r²SCAN"}, "the_lower_barrier_on_the_curves_is": {"the hole's": "HSE06, DD-r²SCAN, HISS and r²SCAN"}, "the_electron's_capture_is": {"inverted": "HSE06, DD-r²SCAN, HISS and r²SCAN"}, "the_hole's_capture_is": {"inverted": "HSE06, DD-r²SCAN and HISS", "not inverted": "r²SCAN"}, "range_of_λ_among_the_hybrids_as_percent_of_its_mean": 7}, "atoms_in_HSE06": {"orbital_that_takes_the_carrier": "By Löwdin's projections at x = 0.5 and one k-point, which can make like atoms differ, it has 57% on C1 (mostly p), 7% on O1 (mostly p) and 6% on O2 (mostly p), and 0% on the half of the atoms that is furthest from the defect.", "bonds_and_near_distances_that_change_most_Å_from_+3_to_+2": ["Al1–C1 2.183 → 2.021", "Al3–C1 2.283 → 2.143", "O2–C1 1.425 → 1.559", "Al6–O1 2.191 → 2.078", "O1–C1 1.404 → 1.515", "Al2–C1 2.159 → 2.061"], "columns": "atom | place at x = 0, in Å from the defect's middle | move to x = 1, in Å | moments at x = 0 and 1, in μB | Bader charges likewise", "nearest_atoms": ["C1 | -0.27 -0.26 -0.50 | 0.10 0.05 0.16 | 0.49 0.00 | 0.26 -0.52", "O1 | 0.65 -0.93 -1.32 | 0.07 -0.05 0.02 | 0.10 0.00 | -1.46 -1.45", "O2 | -1.28 0.15 -1.41 | 0.02 0.03 0.04 | 0.09 0.00 | -1.46 -1.44", "Al1 | -0.77 -1.23 1.39 | 0.00 0.00 -0.09 | 0.05 0.00 | 2.57 2.56", "Al2 | -0.71 1.85 -0.38 | 0.06 -0.06 -0.02 | 0.05 0.00 | 2.56 2.56", "Al3 | 1.88 0.43 -0.85 | -0.08 0.04 -0.01 | 0.04 0.00 | 2.58 2.57", "Al4 | 1.84 0.25 1.96 | -0.01 -0.01 -0.02 | 0.00 0.00 | 2.57 2.58", "O3 | 2.37 -0.93 0.50 | 0.02 -0.01 0.03 | 0.00 0.00 | -1.72 -1.72", "Al5 | -0.73 -1.22 -2.68 | 0.02 0.04 0.09 | 0.01 0.00 | 2.58 2.59", "O4 | 0.80 1.68 -1.68 | 0.02 0.05 -0.08 | 0.04 0.00 | -1.72 -1.73", "O5 | -2.41 -1.05 0.56 | -0.05 -0.02 0.01 | 0.04 0.00 | -1.71 -1.73", "Al6 | 1.73 -2.52 -0.26 | -0.01 0.03 -0.01 | 0.01 0.00 | 2.59 2.59"]}, "curves_in_HSE06": {"columns": "x | Q in u½Å | the cell's energy in eV above its own minimum, of C_O(+3) | of C_O(+2). Brackets mark a point that the curve leaves out, as one charge's electrons are changing their state there or before it, and a dash one that wasn't obtained.", "points": ["-1.34 | -2.07 | 2.603 | 7.166", "-0.99 | -1.53 | 1.404 | 5.211", "-0.65 | -1.01 | 0.605 | 3.611", "-0.32 | -0.50 | 0.145 | 2.312", "0.00 | 0.00 | 0.000 | 1.325", "0.25 | 0.39 | 0.086 | 0.744", "0.50 | 0.77 | 0.339 | 0.330", "0.75 | 1.16 | 0.752 | 0.082", "1.00 | 1.54 | 1.315 | 0.000", "1.33 | 2.05 | 2.251 | 0.138", "1.68 | 2.60 | (3.444) | 0.596", "2.05 | 3.16 | (4.421) | 1.394", "2.44 | 3.77 | – | 2.590"]}, "host_crystal": {"primitive_cell_Å": ["-4.7596 0.0000 0.0000", "2.3798 -4.1219 0.0000", "-2.3798 1.3740 4.3321"], "supercell_matrix": [[-2, -3, -1], [0, 2, -1], [3, 0, -1]], "nearest_image_Å": 12.7, "means_over_directions_in_r²SCAN": {"optical_permittivity": 3.1, "static_permittivity": 10.1, "mean_longitudinal_optical_phonon_meV": 108}, "masses_of_one_band_and_valley_in_HSE06": {"electron": {"density_of_states": 0.38, "harmonic_mean": 0.38}, "hole": {"density_of_states": 2.1, "harmonic_mean": 0.9}}}, "notes_on_the_results": {"notes_with_values_in_HSE06_unless_they_name_another_method": ["In C_O(+3), C has left its site.", "In C_O(+2), C has left its site."]}, "run_times": ["HSE06 relaxation and search for lower electronic states in our DFT code, 3 runs (190 atoms): 18 to 19 s each on one H100.", "HSE06 in our DFT code: both charges' relaxations, the points of both curves, and the searches for lower electronic states (190 atoms): 129 s on one H100.", "HSE06 relaxation of the perfect supercell, and band edges in the primitive cell, in our DFT code (190 atoms): 22 s on one H200.", "HSE06 electron–phonon couplings with the band edges in our DFT code (190 atoms): 104 s on one H100.", "DD-r²SCAN in our DFT code: both charges' relaxations, the points of both curves, and the searches for lower electronic states (190 atoms): 166 s on one H100.", "DD-r²SCAN relaxation of the perfect supercell, and band edges in the primitive cell, in our DFT code (190 atoms): 14 s on one H200.", "HISS in our DFT code: both charges' relaxations, the points of both curves, and the searches for lower electronic states (190 atoms): 176 s on one H100.", "HISS relaxation of the perfect supercell, and band edges in the primitive cell, in our DFT code (190 atoms): 28 s on one H200.", "r²SCAN in our DFT code: both charges' relaxations, the points of both curves, and the searches for lower electronic states (190 atoms): 567 s on 32 vCPUs (AMD EPYC 9755).", "r²SCAN relaxation of the perfect supercell, and band edges in the primitive cell, in our DFT code (190 atoms): 12 s on 32 vCPUs (AMD EPYC)."]}